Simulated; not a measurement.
{"reaction": "InCl2 → InCl + Cl", "what": "Loss of Cl from indium dichloride as a radical, in the gas", "about": "Each species is calculated as one uncharged molecule in vacuum, in its lowest form found, whatever its form in a real solid, liquid or vapour. Molecules are chosen to fill series, and some have never been made.", "series": ["Loss of Cl from MCl2 as a radical, in the gas", "Loss of X from InX2 as a radical, in the gas", "Loss of Cl from InClₙ as a radical, in the gas"], "method": {"program": "The DFT code, in Gaussian basis sets, with all electrons and scalar relativity (X2C).", "structures": "Shapes, conformers and spins were searched with the learned potential OrbMol-v2. The lowest few of each spin were then relaxed in PBE0-D3(BJ), which also gave the harmonic vibrations. That used x2c-TZVPPall on C and H, and the energies' basis on other atoms.", "energies": "Single points on those structures, each with a search for lower electronic states, in x2c-TZVPPall (quadruple zeta from K on) with added diffuse functions, and with no counterpoise correction. Open shells are unrestricted, and so is a singlet where that lowers it. Each species has the spin that is lowest in ωB97M-V, which is the main method. ωB97M(2) is a double hybrid.", "CCSD(T)": "On restricted Hartree–Fock orbitals, in x2c-TZVPPall, plus MP2's change on going to x2c-QZVPPall with added diffuse functions. Hf to Hg instead have cc-pwCVTZ-PP and cc-pwCVQZ-PP, with core potentials. The valence is correlated, with any shells just under it, and the rest is frozen. It isn't extrapolated to a complete basis.", "thermal_terms": "An ideal gas at 1 bar, of rigid rotors with PBE0-D3(BJ)'s unscaled harmonic vibrations. The entropy of modes under about 100 cm⁻¹ is damped by Grimme's formula. Only one conformer counts, so entropies and free energies of floppy molecules are rough. All the methods share these terms, and the spin–orbit shift.", "charges_and_bond_orders": "Intrinsic charges and spin populations come from the DFT code's own form of intrinsic atomic orbitals, and bond orders are Wiberg–Mayer indices in similar orbitals.", "spin_orbit_coupling": "Its shift is that of self-consistent two-component PBE0, in a triple-zeta basis with spin–orbit core potentials on heavy atoms. A light degenerate radical has its first-order lowering instead, and a free F, Cl or Br atom has its hydride's shift plus that lowering (an atom's from the DFT code's built-in PBE atom)."}, "check_against_measurements": "This reaction counts as unchecked, as the check had too few cases like it. On 36 measured main-group bond enthalpies (nearly all to H, halogens or alkyls, and none of them to Ga or In), ωB97M-V is off by a mean of 10 kJ/mol (3.1%), and passes the marks that were set beforehand.", "check_of_the_search": "Of 139 random reactions that were searched again, with 2.5 times the effort and other random starts, 0 of 263 species and 2 of 32 saddles came out over 4 kJ/mol lower. The largest fall in a barrier was 41 kJ/mol (13%). The reaction enthalpies moved by a mean of 0.1 kJ/mol (0.04%). That leaves out 1 whose repeat hadn't ended.", "products_less_reactants": {"enthalpy_at_298_K_kJ_per_mol": {"ωB97M-V": 185.8, "PBE0-D3(BJ)": 191.1, "r²SCAN-D4": 202.6, "ωB97M(2)": 179.6, "CCSD(T)": 165.3}, "agreement": "The 5 values agree on its sign. They span 37 kJ/mol, or 20% of ωB97M-V's.", "its_parts_kJ_per_mol": {"ωB97M-V electronic energy": 189.7, "spin–orbit shift": -3.4, "PBE0-D3(BJ) zero-point energy": -2.6, "heating to 298 K": 2.1}, "PBE0-D3(BJ)_entropy_at_298_K_J_per_mol_K": 102, "ωB97M-V_Gibbs_energy_at_1_bar_kJ_per_mol": {"298 K": 155, "500 K": 134, "700 K": 112}, "D3(BJ)_dispersion's_part_of_PBE0's_value_kJ_per_mol": 3.5}, "the_broken_bond_in_PBE0-D3(BJ)": {"ligand": "Cl", "distances_Å": {"In–Cl": 2.352}, "bond_order": 0.95, "relaxed_force_constant_N_per_m": 178, "ligand's_intrinsic_charge_e": -0.36, "ligand's_Bader_charge_e": -0.56, "electronic_energy_to_part_the_unrelaxed_fragments_kJ_per_mol": 196, "their_relaxation_afterwards_kJ_per_mol": {"the rest": -2, "the ligand": 0}}, "ceilings_on_the_rate": {"method": "A rough ceiling, as no path was searched: the equilibrium constant, times the rate at which the two products would rejoin if every collision of hard spheres 5 Å across did so, and at most kT/h. A barrier to rejoining, a change of spin or the need to line up makes the real rate lower, perhaps by powers of ten. It's the forward rate alone, in the high-pressure limit, so a small molecule at a reactor's pressure can be far slower, and a surface far faster. The rates aren't checked against measurements, and an error of 10 kJ/mol changes one 8-fold at 300 °C. The methods share their entropies, whose error can be tenfold too, and isn't in the spread.", "200 °C": {"log10_of_the_rate_per_s": {"ωB97M-V": -5.3, "PBE0-D3(BJ)": -5.9, "r²SCAN-D4": -7.1, "ωB97M(2)": -4.6, "CCSD(T)": -3.0}, "spread_across_methods_in_powers_of_ten": 4.1, "in_ωB97M-V": {"set_by": "the products' parting", "ΔH_kJ_per_mol": 186, "log10_of_the_prefactor_of_exp(−ΔH/RT)_per_s": 15.3}}, "300 °C": {"log10_of_the_rate_per_s": {"ωB97M-V": -1.7, "PBE0-D3(BJ)": -2.2, "r²SCAN-D4": -3.2, "ωB97M(2)": -1.1, "CCSD(T)": 0.2}, "spread_across_methods_in_powers_of_ten": 3.4, "in_ωB97M-V": {"set_by": "the products' parting", "ΔH_kJ_per_mol": 187, "log10_of_the_prefactor_of_exp(−ΔH/RT)_per_s": 15.3}}, "400 °C": {"log10_of_the_rate_per_s": {"ωB97M-V": 0.8, "PBE0-D3(BJ)": 0.4, "r²SCAN-D4": -0.5, "ωB97M(2)": 1.3, "CCSD(T)": 2.4}, "spread_across_methods_in_powers_of_ten": 2.9, "in_ωB97M-V": {"set_by": "the products' parting", "ΔH_kJ_per_mol": 187, "log10_of_the_prefactor_of_exp(−ΔH/RT)_per_s": 15.3}}}, "species": [{"species": "InCl2", "name": "indium dichloride", "formula": "Cl2In", "spin": "doublet", "⟨S²⟩_in_ωB97M-V": 0.755, "starts_relaxed": {"by the learned potential": 8, "by DFT, until clearly higher": 3}, "in_PBE0-D3(BJ)": {"bonds_to_the_centre": [{"ligand": "Cl", "count": 2, "distances_Å": {"In–Cl": 2.352}, "bond_order": 0.95, "relaxed_force_constant_N_per_m": 178, "ligand's_intrinsic_charge_e": -0.36}], "angles_degrees": {"Cl–In–Cl": [119]}, "centre's_charge_e": {"intrinsic": 0.72, "Bader": 1.12}, "centre's_intrinsic_spin_population": 0.67, "dipole_moment_D": 2.57, "highest_filled_level_eV": -7.11, "orbital_gap_eV": 2.65, "zero_point_energy_kJ_per_mol": 4.5, "entropy_at_298_K_J_per_mol_K": 312, "strongest_harmonic_infrared_bands_[cm⁻¹,km/mol]": [[320, 19], [349, 82]], "atoms_Å": "In 0.000 0.000 0.000; Cl -2.211 -0.617 0.513; Cl 1.285 -1.389 -1.397"}}, {"species": "InCl", "name": "indium monochloride", "formula": "ClIn", "spin": "singlet", "spins_tried": ["singlet", "triplet"], "starts_relaxed": {"by the learned potential": 14, "by DFT, until clearly higher": 2}, "in_PBE0-D3(BJ)": {"bonds_to_the_centre": [{"ligand": "Cl", "count": 1, "distances_Å": {"In–Cl": 2.415}, "bond_order": 0.94, "relaxed_force_constant_N_per_m": 153, "ligand's_intrinsic_charge_e": -0.46}], "centre's_charge_e": {"intrinsic": 0.46, "Bader": 0.68}, "dipole_moment_D": 3.49, "highest_filled_level_eV": -7.28, "orbital_gap_eV": 5.45, "zero_point_energy_kJ_per_mol": 1.8, "entropy_at_298_K_J_per_mol_K": 248, "strongest_harmonic_infrared_bands_[cm⁻¹,km/mol]": [[309, 82]], "atoms_Å": "In 0.000 0.000 0.000; Cl -0.598 -2.034 1.156"}}, {"species": "Cl", "name": "chlorine atom", "formula": "Cl", "smiles": "[Cl]", "spin": "doublet", "⟨S²⟩_in_ωB97M-V": 0.752}], "run_times": ["search over shapes, conformers and spins, with the learned potential OrbMol-v2, 2 runs (2 to 3 atoms): 12 s each on 4 vCPUs (AMD EPYC).", "PBE0-D3(BJ) relaxations and vibrations, in the DFT code, 3 runs (1 to 3 atoms): 5 to 102 s each on 4 vCPUs (AMD EPYC, Intel Xeon).", "single points in four functionals, with PBE0's charges and bond orders, in the DFT code, 3 runs (1 to 3 atoms): 7 to 43 s each on 4 vCPUs (AMD EPYC, Intel Xeon).", "PBE0 single points without and with spin–orbit coupling, in the DFT code, 3 runs (2 to 3 atoms): 3 to 23 s each on 4 vCPUs (AMD EPYC).", "CCSD(T) in a triple-zeta basis, and MP2 in a quadruple-zeta one, in the DFT code (3 atoms): 14 s on 8 vCPUs (AMD EPYC).", "CCSD(T) in a triple-zeta basis, and MP2 in a quadruple-zeta one, in the DFT code, 2 runs (1 to 2 atoms): 4 s each on 4 vCPUs (AMD EPYC).", "PBE0-D3(BJ) single points of the two unrelaxed fragments, in the DFT code (2 atoms): 6 s on 4 vCPUs (AMD EPYC)."]}